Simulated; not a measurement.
{"material": "amorphous Si₉₁Zr₉ oxide", "nominal_atomic_percent": {"O": 66.67, "Si": 30.33, "Zr": 3.0}, "how_its_cells_were_made": "The learned potential PET-MAD-S 1.6 cooled 6 melts of about 99 atoms (starting temperature 4200 to 4500 K) at 92 to 99 K/ps, with its pressure corrected to DFT's, to 45% of their starting temperature, and then to 300 K in a few ps. VASP, in r²SCAN+rVV10 without spin, then relaxed each glass's atoms and volume at 0 K. Springs kept the hot anions from pairing. So fast a quench leaves more disorder than a real glass has, and the composition may really crystallise or unmix.", "cells": 6, "density": {"method": "The volume that VASP's r²SCAN+rVV10 gave after the learned potential's quench.", "known_error": "It was 4% from the measured density (root mean square) in 45 oxide glasses and dense films.", "caution": "Some of these results are doubtful; see the notes after them.", "g_per_cm3": 2.44, "notes_on_the_results": {"caution": ["In cell 4, 10% of the volume lies over 2.2 Å from any atom, where another cell of this glass has 3%. Such holes can put the density, the conductivity and the dielectric constants far under a dense film's."]}}, "thermal_conductivity": {"method": "Calculated by the harmonic theory of Allen and Feldman, in r²SCAN+rVV10 without spin, by our plane-wave PAW DFT code. That relaxed each cell's atoms again at its volume, to 0.003 eV/Å, and found its force constants by perturbation theory, at 500 eV and Γ. They were interpolated to 4×4×4 wavevectors, with the long-ranged forces of the Born charges. A mode's diffusivity sums its couplings to the others by the heat flux, and we gave that sum's delta function a Gaussian's standard deviation of 1.5 meV, which is four spacings of the lower half of the modes. The modes have Bose–Einstein statistics, and the structure is frozen at every temperature. Anharmonicity, the long free paths of sound waves, any electrons' heat and a film's interfaces are left out.", "known_error": "It usually reads low, and it failed its check on films. For about 55 bulk oxide glasses at room temperature, it gave a median 0.8 of the measured value, and 0.65 to 1.1 for eight in ten. About a quarter of those were measured as diffusivities, which we multiplied by our own heat capacities. For 19 oxide and nitride films the median was 0.8 too, but that range was 0.5 to 1.6, and it predicted the changes between one laboratory's films no better than assuming none. In–Zn and In–Ga–Zn oxides read 0.45 to 0.75, and no oxide of Hf or Zr could be checked. Other temperatures are nearly unchecked, and the cold values can be much lower still, as Si₃N₄'s was at 100 K.", "numerical_tests": "In tests on three to fourteen oxide cells each, other k-points, a higher cutoff or HSE06 moved the value at 300 K by under 2%. Twice the atoms moved Al₂O₃'s by 2%, and SiO₂'s by −1 ± 8%. VASP's force constants, with our own sum, agreed within 3% in two cells.", "at_300_k_w_per_m_k": 0.828, "its_standard_error_over_the_cells": 0.03, "by_cell_at_300_k_w_per_m_k": {"1": 0.824, "2": 0.849, "3": 0.882, "4": 0.816, "5": 0.682, "6": 0.915}, "thermal_diffusivity_at_300_k_mm2_per_s": 0.495, "by_temperature_w_per_m_k": {"100 K": 0.416, "150 K": 0.576, "200 K": 0.686, "250 K": 0.767, "300 K": 0.828, "400 K": 0.913, "500 K": 0.967, "600 K": 1.0}}, "minimum_thermal_conductivity": {"method": "Cahill and Pohl's formula, for comparison, with the speeds of sound from Voigt's averages of VASP's r²SCAN+rVV10 elastic constants. For those a learned potential proposed how the ions follow a strain.", "known_error": "For about 75 oxides and nitrides, the value at 300 K was a median 1.0 times the measured one, and 0.7 to 1.6 for eight in ten. Such cells' Young's moduli average about a fifth under the measured ones, so the speeds are probably a tenth low.", "longitudinal_and_transverse_speeds_km_per_s": [5.5, 3.42], "at_300_k_w_per_m_k": 1.0, "at_high_temperature_w_per_m_k": 1.1}, "thermodynamics": {"method": "Our harmonic sums over the same r²SCAN+rVV10 modes of our DFT code, at constant volume.", "known_error": "They weren't checked against measurements. They leave out anharmonicity, expansion, the glass transition and the configurational entropy.", "heat_capacity_j_per_g_k": {"100 K": 0.246, "150 K": 0.386, "200 K": 0.504, "250 K": 0.602, "300 K": 0.685, "400 K": 0.811, "500 K": 0.897, "600 K": 0.955}, "vibrational_entropy_at_300_k_j_per_k_and_mole_of_atoms": 14.4, "zero_point_energy_mev_per_atom": 102.0}, "vibrations": {"method": "Our sums over the same harmonic r²SCAN+rVV10 modes and Allen–Feldman diffusivities of our DFT code, with the cells pooled. A participation ratio is 1 where all atoms share a mode's energy equally.", "known_error": "They weren't checked against measurements. In four cells of various glasses, VASP's wavenumbers agreed within about 5 cm⁻¹ (root mean square). So small a cell describes the lowest band poorly, and overstates a localised mode's participation ratio.", "columns": ["per cent of the modes", "their mean diffusivity in mm²/s", "per cent of the conductivity at 300 K", "their mean participation ratio at Γ", "per cent of the infrared intensity at Γ, by the Born charges of every cell"], "by_wavenumber_per_cm": {"0 to 100": [6.1, 0.903, 18.3, 0.43, 0.1], "100 to 200": [11.8, 0.742, 28.1, 0.48, 0.4], "200 to 300": [12.3, 0.545, 20.0, 0.47, 1.4], "300 to 400": [13.0, 0.418, 14.5, 0.48, 4.3], "400 to 500": [12.1, 0.31, 8.8, 0.46, 10.8], "500 to 600": [5.8, 0.242, 2.7, 0.36, 3.6], "600 to 700": [4.9, 0.291, 2.2, 0.35, 3.4], "700 to 800": [6.2, 0.296, 2.3, 0.31, 3.6], "800 to 900": [6.3, 0.151, 1.0, 0.22, 5.9], "900 to 1000": [4.7, 0.078, 0.3, 0.11, 20.5], "1000 to 1100": [8.0, 0.202, 0.9, 0.23, 33.0], "1100 to 1200": [6.6, 0.274, 0.8, 0.21, 10.6], "1200 to 1300": [2.1, 0.201, 0.1, 0.1, 2.3], "1300 to 1400": [0.1, 0.054, 0.0, 0.02, 0.2]}}, "dielectric_response": {"method": "Perturbation theory in r²SCAN+rVV10 by our DFT code, on a shifted 2×2×2 mesh, with the ions' part from the harmonic modes at Γ. One soft mode can dominate that part in a cell, so these are medians over every cell.", "known_error": "These weren't themselves checked against measurements. In 356 oxide cells both constants were a median 2% above those of a method in VASP, whose static constant erred by about 25% against measured oxides. That one was 1.6 to 1.8 times too high for five of nine films with much La or Zr, and only 0.4 to 0.6 of the four highest measured constants, those of Nb₂O₅, SrTa₂O₆, LaLuO₃ and a bismuth borate.", "electronic_dielectric_constant": 2.28, "static_dielectric_constant": 4.38, "mean_born_charges_e": {"O": -1.67, "Si": 3.25, "Zr": 4.18}}, "run_times": ["r²SCAN+rVV10 relaxation, perturbation theory with a field and Allen–Feldman sums in our DFT code, 6 runs (99 atoms): 419 to 873 s each on 16 vCPUs (AMD EPYC)."]}